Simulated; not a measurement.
{"formula": "ZrPtCu4", "space_group": "F-43m", "property": "optical response and colour of a metal", "method": {"name": "r²SCAN", "program": "dft", "known_error": "In our tests on 21 metals, its reflectance near 633 nm missed the measured one by 4 percentage points in the median, but by 19 to 28 in copper, TiN and AuAl₂, and in an earlier test by 38 in VN."}, "notes": ["The spectrum is that of independent particles, without local fields or spin–orbit coupling. The free electrons' damping isn't calculated, but taken as 0.1 eV. The transitions between bands are smeared by 0.1 eV, and their lifetimes, which would smooth peaks and dips, are left out.", "A reflectance is a flat surface's at normal incidence, and the colour is that of its mirror reflection in daylight. They and ε are means over polarisations. The film is free-standing and has that mean ε, and the sunlight is AM1.5G. The sphere is far smaller than the wavelength, and a value for a range is a mean over photon energy. The dip is the lowest clear local minimum from 390 to 750 nm, and its place is only rough.", "r²SCAN puts the filled d bands of Cu too high, so any transitions from them begin too low, in a true metal by some tenths of an eV.", "The lowest plasmon is taken as the first energy at which ε₁ rises through zero with an ε₂ under 2, or under 5 if that zero is sharp. The strongest peak of energy loss can lie far higher. Over 8 eV ε₁ often grazes zero, so the plasmon can be many eV wide, and another zero could have counted. Its energy hasn't been tested against measurement."], "structure": {"cell": {"a": 6.852}, "sites": [["Zr", "4a", 0, 0, 0], ["Pt", "4c", 0.25, 0.25, 0.25], ["Cu", "16e", 0.6244, 0.6244, 0.6244]], "relaxed_in": "r²SCAN", "starting_structure": "a calculated one, made by putting other elements into a structure from the Materials Project or the Crystallography Open Database and relaxing it with the learned potential PET-OMat"}, "values": {"unscreened_plasma_energy_of_free_electrons_eV": 2.84, "lowest_plasmon_eV": 14.17, "interband_onset_eV": null, "reflectance_percent": {"450 nm": 53, "550 nm": 58, "633 nm": 46, "650 nm": 43}, "permittivity_at_633_nm": {"ε1": 19, "ε2": 15}, "dip_in_reflectance": {"wavelength_nm": 750, "reflectance_percent": 28}, "interband_ε2": {"0.5 eV": 95, "0.75 eV": 64, "1 eV": 44, "1.25 eV": 19, "1.5 eV": 7.6, "2 eV": 18, "3 eV": 18, "5 eV": 9.5}, "colour_CIELAB": {"L*": 79, "a*": -7, "b*": 2, "C*": 8}, "sunlight_absorbed_by_an_opaque_piece_percent": 43, "daylight_through_a_10_nm_film_percent": 16, "absorption_of_a_small_sphere_in_water_um2_per_um3": {"400 to 700 nm": 11, "700 to 1350 nm": 8.2}, "mean_interband_ε2_from_800_to_2500_nm": 43}, "ground_state": {"method": "r²SCAN", "program": "dft", "energy_above_hull_meV_per_atom": 0, "magnetic_order": "none"}, "notes_on_the_results": {"notes": ["The mean ε₁ first rises through zero at 1.57 eV, but with an ε₂ of 7.0 that is too damped to count as a plasmon. The lowest zero that is sharp, or has little loss, is the plasmon at 14.17 eV.", "Up to 8 eV, the mean ε₂ of the transitions between bands has local peaks of 30 at 2.2 eV and 16 at 3.9 eV. It is already over 1 at 0.3 eV, the lowest energy that is looked at, so no onset is given. A clear window, in which it stays under 1 just above the plasmon, is looked for only where the plasmon lies under 5 eV.", "Between 0.5 and 5 eV, a small sphere of it in water absorbs with its most prominent peak at 1.53 eV, where its cross-section for each volume is 21 μm² per μm³ and ε is −2.2 + 7.4i. By 5 eV that cross-section has risen further, to 56. The sphere's plasmon needs ε₁ near −3.5 and a small ε₂."]}, "run_times": {"this_property": ["r²SCAN single point with independent-particle optics (6 atoms, 9×9×9 k-mesh, 36 empty bands): 17 min on 4 vCPUs (AMD EPYC)."]}}